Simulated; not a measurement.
{"material": "amorphous C₆₆H₃₄ at 2.547 g/cm³", "family": "covalent amorphous films", "design": {"base": "C", "second": "H", "second_percent": 34, "third": null, "third_percent": 0, "fourth": null, "fourth_percent": 0, "packing": 95}, "nominal_atomic_percent": {"C": 66.0, "H": 34.0}, "method": "Learned potentials (NEPs) cooled 6 melts of about 130 atoms (starting temperature 4000 K) at 8.8 to 140 K/ps, at the design's density. Of several coolings of each, the amorphous one of lowest energy was annealed by the learned potential PET-MAD. The amorphous ones were 6 from NEP89. r²SCAN+rVV10 then relaxed each glass's atoms at 0 K. Springs hindered gas molecules from forming while it was hot, and where there is Si they also hinder any O from bonding to C or H. The density is an input. So fast a quench leaves far more dangling bonds than a real film has, and the composition may really crystallise or unmix. VASP then calculated the cells in r²SCAN+rVV10 at one k-point, without spin. A cell counts as relaxed if no force is over 0.15 eV/Å. A learned potential proposes how the ions follow a strain or a field, and directions in which it slides are pinned. That can leave one cell's modulus a fifth too high. The moduli are Voigt's averages, an upper bound. Neighbours are counted within 0.4 Å of the sum of their covalent radii but not across four-membered rings, and their means are over the atoms other than hydrogen. The mean bond length averages each kind of bond's median, and leaves out bonds to hydrogen. The formation energy is from the elements' crystals and molecules, whose runs had their own cutoff and k-meshes, with no correction. The electrons' responses are plain r²SCAN's. The spectrum is of independent electrons on a finer mesh, with the empty bands raised by HSE06's shift. The index is at 633 nm, from ε∞ in a finite field, with that spectrum's dispersion. A defect's absorption can pull a cell's index below √ε∞.", "check_against_measurements": {"summary": "Against measurements on deposited films, at their measured densities, this method's mean error, and its root-mean-square error in a change, were: Young's modulus 15% high and 31% (9 cases, and 4 with no value); index 31% high and 76% (10 cases, and 7 with no value); dielectric constant κ 4% low and 23% (13 cases, and 1 with no value). Over amorphous materials of all sorts, they were 1% high and 2% for 50 bond lengths, and 1% high and 13% for 53 coordination numbers. The index did no better than predicting no change. No formation energy or thermal conductivity was compared.", "properties": {"Young's modulus": {"bar": "missed, with an error in a change of 31%, against a bar of 22% and 143% for predicting no change", "least_change_taken_as_resolved": "37%"}, "dielectric constant κ": {"bar": "missed, with an error in a change of 23%, against a bar of 15% and 40% for predicting no change", "least_change_taken_as_resolved": "27%"}, "mean bond length": {"bar": "missed, with an error in a change of 2.7% among films, against a bar of 2% and 22% for predicting no change", "least_change_taken_as_resolved": "4%"}, "mean coordination number": {"bar": "missed, with an error in a change of 13% (15% among films), against a bar of 10% and 69% for predicting no change", "least_change_taken_as_resolved": "17%"}}, "failed": {"refractive index": "an error in a change of 76%, against a bar of 3.5% and 18% for predicting no change"}}, "density_g_per_cm3": {"mean": 2.547, "standard_error": 0.0, "cells": 6}, "youngs_modulus_gpa": {"mean": 413.509, "standard_error": 7.429, "cells": 6}, "mean_coordination": {"mean": 3.661, "standard_error": 0.033, "cells": 6}, "mean_bond_length_angstrom": {"mean": 1.497, "standard_error": 0.004, "cells": 6}, "formation_energy_ev_per_atom": {"mean": 0.316, "standard_error": 0.006, "cells": 6}, "pressure_gpa": {"mean": 22.742, "standard_error": 1.654, "cells": 6}, "reuss_lower_bound_on_youngs_modulus_gpa": 389.916, "neighbours": {"C": {"C": {"number": 3.146, "median_distance_angstrom": 1.497}, "H": {"number": 0.515, "median_distance_angstrom": 1.08}}, "H": {"C": {"number": 1.0, "median_distance_angstrom": 1.08}}}, "notes_on_the_results": {"remarks": ["Cell 1 gave no response to a field. Its gap in r²SCAN is under 0.25 eV, which is too narrow for a finite field.", "Cell 2 gave no response to a field. The electrons didn't reach self-consistency.", "Cell 3 gave no response to a field. The electrons didn't reach self-consistency.", "Cell 4 gave no response to a field. Its gap in r²SCAN is under 0.25 eV, which is too narrow for a finite field.", "HSE06's highest filled and lowest empty levels at Γ, which may be a defect's, lie 0.31, 0.44, 0.80, 0.32 eV apart in the cells. It puts the six levels on each side of the gap 0.71 eV further apart, on average, than r²SCAN does."]}, "run_times": ["melt and quenches on learned NEPs in LAMMPS, and an anneal on PET-MAD-S 1.6, 6 runs (129 to 130 atoms): 7,716 to 8,298 s each on 4 vCPUs (AMD EPYC).", "r²SCAN+rVV10 relaxation in VASP, 6 runs (129 to 130 atoms): 382 to 1,100 s each on 16 vCPUs (AMD EPYC).", "a step, with no result, 4 runs: 64 to 3,761 s each on 16 vCPUs (AMD EPYC).", "r²SCAN+rVV10 elastic constants in VASP, 6 runs (129 to 130 atoms): 673 to 1,061 s each on 16 vCPUs (AMD EPYC).", "HSE06 levels in VASP, 4 runs (129 to 130 atoms): 75 to 560 s each on 16 vCPUs (AMD EPYC).", "r²SCAN optical spectrum in VASP, 4 runs (129 to 130 atoms): 302 to 661 s each on 16 vCPUs (AMD EPYC, Intel Xeon)."]}